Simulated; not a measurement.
{"formula": "Sr4BiO(PO4)3", "space_group": "P2_1/m", "property": "dielectric response", "method": {"name": "r²SCAN perturbation theory, at 0 K", "program": "dft", "known_error": "In our tests of r²SCAN on salts of Pb or Bi, without spin–orbit coupling, the static permittivity was typically 17% from the measured one and up to 68% (12 crystals), and no electronic permittivity under 10 was compared with a measurement."}, "notes": ["The indices and the reflectance, at normal incidence, hold well below the gap and above the vibrations, and the polarisability is by Clausius and Mossotti's relation. A single permittivity is a mean over directions, and the single index and the reflectance follow from the mean electronic permittivity. The principal indices are listed lowest first, and the birefringence is their spread.", "Tensors have x along a and y in the plane of a and b, and a Born tensor is that of the atom at its site's listed position, with a row for each direction of the field. An element's sites are numbered in the structure's order.", "The listed frequencies are harmonic, at Γ and transverse, with each degenerate set given once, and a negative one is imaginary. Stability away from Γ wasn't calculated.", "The remaining notes are on the crystal's structure and ground state.", "With spin–orbit coupling a gap in r²SCAN is usually too narrow, so it needn't be nearer the real one than the gap without."], "caution": "Some of these results are doubtful; see the notes after them.", "structure": {"cell": {"a": 9.63, "b": 7.27, "c": 9.804, "beta": 119.72}, "sites": [["Sr", "2e", 0.0106, 0.25, 0.2354], ["Sr", "2e", 0.2283, 0.25, 0.9818], ["Sr", "4f", 0.3374, 0.0016, 0.6739], ["Bi", "2e", 0.7638, 0.25, 0.7605], ["P", "2e", 0.3882, 0.25, 0.362], ["P", "2e", 0.63, 0.25, 0.0365], ["P", "2e", 0.965, 0.25, 0.5946], ["O", "2e", 0.1476, 0.25, 0.6726], ["O", "2e", 0.3312, 0.25, 0.4833], ["O", "2e", 0.5228, 0.25, 0.8561], ["O", "2e", 0.5274, 0.25, 0.1177], ["O", "2e", 0.5718, 0.25, 0.4419], ["O", "2e", 0.8846, 0.25, 0.4149], ["O", "2e", 0.9692, 0.25, 0.9688], ["O", "4f", 0.0949, 0.5806, 0.3518], ["O", "4f", 0.2631, 0.577, 0.9072], ["O", "4f", 0.3218, 0.0801, 0.2523]], "relaxed_in": "r²SCAN", "starting_structure": "a calculated one from the Materials Project"}, "values": {"static_permittivity": 11.4, "electronic_permittivity": 3.05, "ionic_permittivity": 8.31, "refractive_index": 1.75, "principal_refractive_indices": [1.73, 1.751, 1.759], "birefringence": 0.029, "reflectance_below_the_gap": 0.074, "electronic_polarisability_Å3_per_formula_unit": 28.9, "static_permittivity_tensor": [[11.8, 0, -0.45], [0, 12.5, 0], [-0.45, 0, 9.71]], "electronic_permittivity_tensor": [[3.06, 0, 0], [0, 2.99, 0], [0, 0, 3.09]], "born_charges_e": [{"site": "Sr1", "mean": 2.55, "tensor": [[2.53, 0, 0.15], [0, 2.42, 0], [-0.12, 0, 2.71]]}, {"site": "Sr2", "mean": 2.55, "tensor": [[2.73, 0, 0.09], [0, 2.45, 0], [0.28, 0, 2.48]]}, {"site": "Sr3", "mean": 2.54, "tensor": [[2.49, 0, -0.11], [0.03, 2.6, 0.03], [0.01, 0.03, 2.54]]}, {"site": "Bi", "mean": 3.82, "tensor": [[3.66, 0, -0.02], [0, 3.91, 0], [-0.12, 0, 3.89]]}, {"site": "P1", "mean": 3.61, "tensor": [[3.5, 0, 0.43], [0, 3.74, 0], [0.28, 0, 3.6]]}, {"site": "P2", "mean": 3.31, "tensor": [[3.16, 0, -0.47], [0, 3.09, 0], [-0.09, 0, 3.67]]}, {"site": "P3", "mean": 3.25, "tensor": [[3.81, 0, -0.05], [0, 2.41, 0], [-0.25, 0, 3.53]]}, {"site": "O1", "mean": -1.8, "tensor": [[-2.62, 0, -0.46], [0, -1.28, 0], [-0.3, 0, -1.49]]}, {"site": "O2", "mean": -1.81, "tensor": [[-1.88, 0, 0.48], [0, -1.47, 0], [0.54, 0, -2.07]]}, {"site": "O3", "mean": -1.91, "tensor": [[-1.72, 0, 0.1], [0, -1.36, 0], [-0.09, 0, -2.65]]}, {"site": "O4", "mean": -1.83, "tensor": [[-2.35, 0, 0.48], [0, -1.35, 0], [0.34, 0, -1.78]]}, {"site": "O5", "mean": -1.95, "tensor": [[-2.35, 0, -0.58], [0, -1.38, 0], [-0.59, 0, -2.11]]}, {"site": "O6", "mean": -1.76, "tensor": [[-1.53, 0, 0.2], [0, -1.2, 0], [0.16, 0, -2.53]]}, {"site": "O7", "mean": -1.93, "tensor": [[-1.95, 0, -0.46], [0, -0.9, 0], [-0.78, 0, -2.94]]}, {"site": "O8", "mean": -1.83, "tensor": [[-2.0, 0.21, 0.42], [-0.01, -1.93, -0.06], [0.56, -0.17, -1.54]]}, {"site": "O9", "mean": -1.74, "tensor": [[-1.63, -0.37, -0.05], [-0.35, -2.13, -0.21], [-0.05, -0.23, -1.46]]}, {"site": "O10", "mean": -2.04, "tensor": [[-1.35, -0.38, -0.2], [-0.31, -3.08, -0.71], [-0.14, -0.54, -1.69]]}], "infrared_active_frequencies_cm-1": [47, 72, 73, 84, 96, 104, 105, 112, 120, 128, 136, 144, 149, 150, 160, 169, 178, 181, 182, 189, 197, 198, 202, 206, 215, 222, 223, 229, 230, 238, 240, 356, 404, 414, 433, 446, 448, 455, 545, 548, 550, 554, 555, 559, 570, 578, 585, 624, 934, 936, 941, 954, 968, 1018, 1025, 1028, 1033, 1062, 1077, 1121], "permittivity_that_each_adds": [0.19, 0.02, 0.26, 0.45, 0.58, 0.23, 0.48, 0.03, 0.04, 0.43, 1.07, 0.28, 0.19, 0.36, 0.18, 0.94, 0.07, 0.0, 0.06, 0.01, 0.12, 0.5, 0.01, 0.28, 0.11, 0.11, 0.03, 0.04, 0.08, 0.2, 0.0, 0.11, 0.0, 0.0, 0.01, 0.0, 0.0, 0.01, 0.05, 0.01, 0.04, 0.03, 0.04, 0.01, 0.06, 0.02, 0.01, 0.09, 0.0, 0.0, 0.0, 0.12, 0.01, 0.1, 0.03, 0.07, 0.1, 0.0, 0.01, 0.0], "other_optical_frequencies_cm-1": [-20, 58, 63, 67, 67, 81, 85, 89, 96, 109, 111, 124, 124, 148, 148, 151, 158, 163, 169, 171, 180, 183, 185, 192, 199, 201, 204, 214, 223, 230, 233, 239, 239, 247, 343, 399, 407, 419, 424, 432, 436, 547, 558, 565, 566, 573, 573, 582, 585, 592, 634, 937, 938, 942, 958, 973, 1018, 1020, 1033, 1033, 1043, 1051, 1075], "highest_polar_longitudinal_frequency_cm-1": 1130}, "ground_state": {"method": "r²SCAN", "program": "dft", "energy_above_hull_meV_per_atom": 7, "magnetic_order": "none"}, "notes_on_the_results": {"notes": ["Of the 8.31 that the ions add to the mean permittivity, 1.07 comes from the vibration at 136 cm⁻¹ (kinetic energy 48% O, 27% Sr and 17% P) and 0.94 from that at 169 cm⁻¹ (46% O, 35% Sr and 16% P).", "The lowest optical vibration's kinetic energy is 50% O and 39% Sr, and the highest one's 56% O and 44% P.", "The lowest frequency is too near zero to tell whether the crystal would distort, since for such a vibration a real one under 25 cm⁻¹ can't be told from an imaginary one.", "By site, the lowest vibration's kinetic energy is 34% Sr3, 31% O10 and 10% O5.", "The structure's symmetry forbids piezoelectricity.", "The remaining notes are on the crystal's structure and ground state.", "The ground state's band edges weren't searched for again with spin–orbit coupling, so its gap with that may be too wide.", "Without spin–orbit coupling, a wide gap in r²SCAN of an oxide of Bi is typically within about 10% of the measured edge of absorption."]}, "run_times": {"this_property": ["r²SCAN DFPT Γ-point phonons, permittivity and Born charges with their ground state (42 atoms, 16 k-points, further k-points of its own for the field's response): 3.6 min on 16 vCPUs (Intel Xeon)."]}}